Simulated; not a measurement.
{"formula": "NdCuO2", "space_group": "R-3m", "property": "refractive index and optical absorption", "method": {"name": "r²SCAN by independent particles, moved to HSE06's gap, without excitons, local fields, phonons or spin–orbit coupling", "program": "our DFT code"}, "notes": ["The 4f electrons of Nd are held in the core, so every transition from or to them is missing, and the real crystal can absorb light below these onsets.", "The onsets share the error of HSE06's gap. In our tests on 80 compounds of Cu or Ag, HSE06 missed the measured gap by 0.35 eV on average, and was usually too narrow.", "Coordinates of k are in the reciprocal axes of the conventional cell.", "The remaining notes are on the crystal's structure and ground state.", "Nd is calculated as trivalent, with its 4f electrons held in the core, so their moment and levels are left out. Its PAW file is pslibrary's, regenerated with an added f projector that was set by agreement with VASP.", "r²SCAN binds monovalent Cu in oxides too weakly against divalent Cu and the metal, by about 0.1 eV for each Cu atom in our test against measurement. So it makes Cu₂O unstable against CuO and Cu, though the real one is stable.", "r²SCAN puts Cu's and Ag's filled d levels too high, so such a compound's gap is typically 0.8 to 1.5 eV too narrow, and can close."], "structure": {"cell": {"a": 3.746, "c": 17.009}, "sites": [["Nd", "3a", 0, 0, 0], ["Cu", "3b", 0, 0, 0.5], ["O", "6c", 0, 0, 0.3943]], "relaxed_in": "r²SCAN", "starting_structure": "a measured one from the Crystallography Open Database"}, "values": {"refractive_index_at_long_wavelengths": 2.05, "electronic_permittivity": 4.21, "refractive_index_at_589_nm": 2.14, "refractive_index_at_589_nm_by_polarisation": {"across c": 2.19, "along c": 2.02}, "birefringence_at_long_wavelengths": 0.133, "birefringence_at_589_nm": 0.168, "abbe_number": 16, "onset_of_direct_absorption_at_1_per_μm_eV": 3.85, "onset_above_band_gap_eV": 0.07, "onset_of_direct_absorption_at_10_per_μm_eV": 4.0, "direct_absorption_at_589_nm_per_μm": 0, "efficiency_of_an_ideal_solar_cell_0.5_μm_thick_by_direct_absorption_percent": 0.2}, "ground_state": {"method": "r²SCAN", "program": "our DFT code", "energy_above_hull_meV_per_atom": 38, "magnetic_order_without_4f_moments": "none"}, "notes_on_the_results": {"notes": ["Every transition is moved up by 1.10 eV, which makes the least direct gap 3.84 eV, as in HSE06. The band gap in HSE06 is 3.78 eV, and without phonons nothing is absorbed between the two.", "The transition across r²SCAN's least direct gap, at the zone-boundary point k = (0.5, 0, 0.5), is weak: its Kane energy 2|p|²/m is 0.54 eV, as a mean over polarisations (0.28 across c and 1.1 along c). That is summed over the 2 transitions within about 0.03 eV of the lowest. The first transition at that point whose mean Kane energy is 1 eV or more lies 0.12 eV higher.", "The polarisations' onsets lie close together: their spread, from where one reaches 1 per μm to where all do, is 0.05 eV.", "Up to 11 eV, the mean ε₂, smoothed, has 5 peaks, of which the lowest in energy and the most prominent are 6.2 at 4.9 eV, 3.7 at 7.4 eV, 4.0 at 9.1 eV and 4.2 at 10.7 eV."], "on_the_method": {"known_error": "We have no test with 4f electrons held in the core, and in our tests on 54 other crystals with direct gaps over 1.2 eV, it missed the refractive index measured below the gap by 3% on average."}}, "run_times": {"this_property": ["Our DFT code, HSE06 single point with band energies (4 atoms, 196 k-points, bands at 3 k-points): 34 s on 16 vCPUs (AMD EPYC).", "Our DFT code, r²SCAN single point with independent-particle optics, 2 runs (4 atoms, 256 k-points): 6 s (1 k-point for the optics, 13 empty bands) and 37 s (20 empty bands) on 4 vCPUs (AMD EPYC).", "Together these used 12 vCPU-minutes."]}}